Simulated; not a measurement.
{"formula": "Mg4In3Bi4", "space_group": "Immm", "property": "Bader charges", "method": {"name": "r²SCAN+rVV10, with Bader's analysis of the density", "program": "our DFT code", "known_error": "In our tests on over 100 crystals, our DFT code's and VASP's mean charges of an element differed by 0.01 e in the median, and by about 0.3 e at most, in perchlorates, where our DFT code's match a calculation with all the electrons."}, "notes": ["Sites are numbered by element in the order of the structure's list, and are given only where an element's atoms differ by 0.05 e or more.", "A Bader charge is not an oxidation state: in a salt it's usually smaller, and in an alloy it also counts how the atoms share the space.", "Our own script averages the atoms' charges, and gives any maximum of the density on a bond between two like atoms of a non-metal or metalloid to those atoms.", "Electrons between the atoms, as in an electride, count as an atom's unless the density has a maximum there.", "The values leave out spin–orbit coupling."], "structure": {"cell": {"a": 4.641, "b": 7.64, "c": 17.32}, "sites": [["Mg", "8l", 0, 0.2558, 0.3263], ["In", "2a", 0, 0, 0], ["In", "4j", 0.5, 0, 0.403], ["Bi", "4h", 0, 0.2231, 0.5], ["Bi", "4i", 0, 0, 0.1969]], "relaxed_in": "r²SCAN+rVV10", "starting_structure": "a calculated one from the Alexandria database"}, "values": {"mean_charges_e": {"Mg": 1.49, "In": -0.03, "Bi": -1.47}, "charges_of_unlike_sites_e": {"In1": 0.28, "In2": -0.18, "Bi1": -0.85, "Bi2": -2.09}, "mean_basin_volumes_Å3": {"Mg": 8.5, "In": 30.5, "Bi": 45.4}}, "ground_state": {"method": "r²SCAN+rVV10", "program": "our DFT code", "energy_above_hull_meV_per_atom": 76, "magnetic_order": "none"}, "run_times": {"this_property": ["Our DFT code, r²SCAN+rVV10 single point with Bader charges (11 atoms, 384 k-points): 21 s on 16 vCPUs (AMD EPYC)."]}}